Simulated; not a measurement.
{"formula": "Pd8Pt2Ge", "space_group": "C2/m", "property": "optical response and colour of a metal", "method": {"name": "r²SCAN", "program": "dft", "known_error": "In our tests on 21 metals, its reflectance near 633 nm missed the measured one by 4 percentage points in the median, but by 19 to 28 in copper, TiN and AuAl₂, and in an earlier test by 38 in VN."}, "notes": ["The spectrum is that of independent particles, without local fields or spin–orbit coupling. The free electrons' damping isn't calculated, but taken as 0.1 eV. The transitions between bands are smeared by 0.1 eV, and their lifetimes, which would smooth peaks and dips, are left out.", "A reflectance is a flat surface's at normal incidence, and the colour is that of its mirror reflection in daylight. They and ε are means over polarisations. The film is free-standing and has that mean ε, and the sunlight is AM1.5G. The sphere is far smaller than the wavelength, and a value for a range is a mean over photon energy.", "The lowest plasmon is taken as the first energy at which ε₁ rises through zero with an ε₂ under 2, or under 5 if that zero is sharp. The strongest peak of energy loss can lie far higher. Over 8 eV ε₁ often grazes zero, so the plasmon can be many eV wide, and another zero could have counted. Its energy hasn't been tested against measurement."], "structure": {"cell": {"a": 14.035, "b": 3.944, "c": 6.119, "beta": 104.97}, "sites": [["Pd", "4i", 0.0893, 0, 0.4419], ["Pd", "4i", 0.1794, 0, 0.9068], ["Pd", "4i", 0.3653, 0, 0.8254], ["Pd", "4i", 0.4558, 0, 0.2706], ["Pt", "4i", 0.2752, 0, 0.3677], ["Ge", "2a", 0, 0, 0]], "relaxed_in": "r²SCAN", "starting_structure": "a calculated one from the Alexandria database"}, "values": {"unscreened_plasma_energy_of_free_electrons_eV": 3.71, "least_unscreened_plasma_energy_over_polarisations_eV": 3.27, "polarisation_of_plasmon_and_onset": "in the direction in which the crystal conducts best", "lowest_plasmon_eV": 22.9, "interband_onset_eV": null, "reflectance_percent": {"450 nm": 64, "550 nm": 68, "633 nm": 71, "650 nm": 72}, "permittivity_at_633_nm": {"ε1": -16, "ε2": 20}, "interband_ε2": {"0.5 eV": 161, "0.75 eV": 91, "1 eV": 60, "1.25 eV": 42, "1.5 eV": 32, "2 eV": 19, "3 eV": 11, "5 eV": 5.1}, "plasmonic_quality_−ε1/ε2_at_633_nm": 0.78, "colour_CIELAB": {"L*": 86, "a*": 1, "b*": 4, "C*": 4}, "sunlight_absorbed_by_an_opaque_piece_percent": 27, "daylight_through_a_10_nm_film_percent": 22, "width_of_hyperbolic_range_eV": 0.0, "absorption_of_a_small_sphere_in_water_um2_per_um3": {"400 to 700 nm": 15, "700 to 1350 nm": 2.8}, "mean_interband_ε2_from_800_to_2500_nm": 69}, "ground_state": {"method": "r²SCAN", "program": "dft", "energy_above_hull_meV_per_atom": 36, "magnetic_order": "none"}, "notes_on_the_results": {"notes": ["The free electrons' plasma energy is 3.71 eV (3.9 nearly perpendicular to the ab plane, 3.9 along b and 3.3 at 10° from a). The plasmon is given for light polarised in the direction in which the crystal conducts best. That polarisation's ε₁ first rises through zero at 7.34 eV, but with an ε₂ of 3.0 that is too damped to count as a plasmon. With such a loss a zero counts only if its width is under a fifth of its energy, and this one's width is 6.13 eV. The lowest zero that is sharp, or has little loss, is the plasmon at 22.90 eV.", "For light polarised in the direction in which the crystal conducts best, the ε₂ of the transitions between bands is already over 1 at 0.3 eV, the lowest energy that is looked at, so no onset is given. A clear window, in which it stays under 1 just above the plasmon, is looked for only where the plasmon lies under 5 eV.", "The absorption of a small sphere of it in water has no strong, clear peak between 0.5 and 5 eV, but rises to 96 μm² per μm³ by 5 eV. The sphere's plasmon needs ε₁ near −3.5 and a small ε₂.", "From 7.34 eV to 7.79 eV, ε₁ is negative for one polarisation and positive for another. But to count as hyperbolic it has to be larger in size than ε₂ in both, and no such range is 0.05 eV wide. Within that stretch it comes nearest at 7.69 eV, where ε is −0.11 + 2.9i at 21° from a and 0.11 + 3.1i at 36° from c."]}, "run_times": {"this_property": ["r²SCAN single point with independent-particle optics (11 atoms, 392 k-points, 196-point k-mesh for the optics, 199 bands, k·p interpolation between the k-points): 2.3 min on 16 vCPUs (Intel Xeon)."]}}